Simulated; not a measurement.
{"material": "amorphous P₀.₆Si₀.₄O₂.₃ on GaN", "family": "amorphous insulators on GaN and silicon carbide", "design": {"channel": "GaN", "host": "P", "guest": "Si", "share": 0.4, "nitrogen": 0}, "what": "one periodic stack of amorphous P₀.₆Si₀.₄O₂.₃ and GaN(0001), with two interfaces", "formula": "Ga120H18N120O94P22Si15", "method": "Quenched from the melt with the learned potential PET-MAD, and partly relaxed in r²SCAN with the channel's inner planes held. The barriers use this stack's line-up, HSE06 edges for the channel, and dielectric-dependent PBE0 edges for the vibrating glass. The channel is two mirrored halves, whose backs are capped with hydrogen and face each other across a gap.", "check_against_measurements": {"summary": "Barriers for holes were compared with 18 photoemission values from three groups, mostly of simple oxides on GaN. A change of insulator within one group's values was 0.63 eV off, against 1.03 eV for predicting no change, but among the metal oxides alone it was hardly better than predicting no change. Barriers for electrons failed the same check (1.6 eV off, no better than no change), and oxynitrides, the interface's own dipole and the other properties are unchecked.", "properties": {"barrier for holes": {"bar": "missed, with an error in a change of 0.63 eV, where 0.5 was allowed and predicting no change gives 1.03", "least_change_taken_as_resolved": "0.65 eV"}}, "failed": {"barrier for electrons": "an error in a change of 1.63 eV, against a bar of 0.50 and 1.60 for predicting no change"}}, "known_limit": "Against 12 measured cases on GaN and SiC, ten of this method's conduction edges were within about 0.8 eV, as often high as low. MgO's was about 3 eV too low, and that of an oxide of Al and Ti 1.5 eV too high. So a change in the barrier for electrons between insulators was no better than predicting none.", "caveats": ["By our own rule, a cell is partly crystallised if its cations' strongest Bragg peak is over half a perfect crystal's. Glassy ones have 0.15 to 0.4 of it, and some lie between.", "The hybrid's gaps of these glasses can miss those of real films by about 2 eV either way. Silica's is 9.9 eV against a measured 8.9 (Afanas'ev and Stesmans, 2000), and MgO's barriers on GaN are 2.3 eV for holes and 0.1 for electrons, against a measured 1.2 and 2.8 (Supardan and colleagues, 2019)."], "quench_ps": 13.8, "partly_crystallised": false, "strongest_bragg_peak_of_the_cations": 0.25, "barriers_ev": {"electrons": null, "holes": null}, "r2scan_gap_at_one_k_point_ev": 0.143, "largest_force_left_ev_angstrom": 0.081, "structure_from_learned_potential": {"lattice_angstrom": [[9.567, 5.524, 0.0], [-9.567, 5.524, 0.0], [0.0, 0.0, 47.837]], "sites_fractional": [["Ga", 0.9922, 0.489, 0.588], ["Ga", 0.1636, 0.8258, 0.5871], ["Ga", 0.9947, 0.9943, 0.5865], ["Ga", 0.1679, 0.3319, 0.5862], ["Ga", 0.3359, 0.6715, 0.5858], ["Ga", 0.327, 0.1603, 0.5854], ["Ga", 0.4981, 0.4975, 0.579], ["Ga", 0.664, 0.8325, 0.5852], ["Ga", 0.4968, 0.9993, 0.5858], ["Ga", 0.6652, 0.3309, 0.5865], ["Ga", 0.8329, 0.6663, 0.5861], ["Ga", 0.827, 0.1595, 0.5836], ["N", 0.1597, 0.656, 0.5732], ["N", 0.3274, 0.9937, 0.5725], ["N", 0.1616, 0.1619, 0.5738], ["N", 0.3331, 0.5022, 0.5727], ["N", 0.5028, 0.8372, 0.5722], ["N", 0.4951, 0.3293, 0.5721], ["N", 0.6653, 0.6648, 0.5722], ["N", 0.8315, 0.9959, 0.572], ["N", 0.6633, 0.1662, 0.572], ["N", 0.8302, 0.4998, 0.5737], ["N", 1.0, 0.831, 0.5732], ["N", 0.9992, 0.3282, 0.5733], ["Ga", 0.165, 0.6651, 0.5326], ["Ga", 0.3323, 0.9983, 0.5321], ["Ga", 0.1657, 0.1656, 0.5324], ["Ga", 0.3318, 0.5007, 0.5313], ["Ga", 0.5007, 0.8345, 0.5318], ["Ga", 0.4997, 0.3313, 0.5312], ["Ga", 0.6683, 0.668, 0.5311], ["Ga", 0.8336, 0.9996, 0.5316], ["Ga", 0.6658, 0.1665, 0.5317], ["Ga", 0.8334, 0.5001, 0.5325], ["Ga", 0.0009, 0.8334, 0.5324], ["Ga", 0.0002, 0.3336, 0.5323], ["N", 0.0, 0.5, 0.5189], ["N", 0.1667, 0.8333, 0.5189], ["N", 0.0, 0.0, 0.5189], ["N", 0.1667, 0.3333, 0.5189], ["N", 0.3333, 0.6667, 0.5189], ["N", 0.3333, 0.1667, 0.5189], ["N", 0.5, 0.5, 0.5189], ["N", 0.6667, 0.8333, 0.5189], ["N", 0.5, 0.0, 0.5189], ["N", 0.6667, 0.3333, 0.5189], ["N", 0.8333, 0.6667, 0.5189], ["N", 0.8333, 0.1667, 0.5189], ["Ga", 0.0, 0.5, 0.4779], ["Ga", 0.1667, 0.8333, 0.4779], ["Ga", 0.0, 0.0, 0.4779], ["Ga", 0.1667, 0.3333, 0.4779], ["Ga", 0.3333, 0.6667, 0.4779], ["Ga", 0.3333, 0.1667, 0.4779], ["Ga", 0.5, 0.5, 0.4779], ["Ga", 0.6667, 0.8333, 0.4779], ["Ga", 0.5, 0.0, 0.4779], ["Ga", 0.6667, 0.3333, 0.4779], ["Ga", 0.8333, 0.6667, 0.4779], ["Ga", 0.8333, 0.1667, 0.4779], ["N", 0.1667, 0.6667, 0.4646], ["N", 0.3333, 1.0, 0.4646], ["N", 0.1667, 0.1667, 0.4646], ["N", 0.3333, 0.5, 0.4646], ["N", 0.5, 0.8333, 0.4646], ["N", 0.5, 0.3333, 0.4646], ["N", 0.6667, 0.6667, 0.4646], ["N", 0.8333, 1.0, 0.4646], ["N", 0.6667, 0.1667, 0.4646], ["N", 0.8333, 0.5, 0.4646], ["N", 0.0, 0.8333, 0.4646], ["N", 1.0, 0.3333, 0.4646], ["Ga", 0.1667, 0.6667, 0.4236], ["Ga", 0.3333, 1.0, 0.4236], ["Ga", 0.1667, 0.1667, 0.4236], ["Ga", 0.3333, 0.5, 0.4236], ["Ga", 0.5, 0.8333, 0.4236], ["Ga", 0.5, 0.3333, 0.4236], ["Ga", 0.6667, 0.6667, 0.4236], ["Ga", 0.8333, 1.0, 0.4236], ["Ga", 0.6667, 0.1667, 0.4236], ["Ga", 0.8333, 0.5, 0.4236], ["Ga", 0.0, 0.8333, 0.4236], ["Ga", 1.0, 0.3333, 0.4236], ["N", 0.0, 0.5, 0.4103], ["N", 0.1667, 0.8333, 0.4103], ["N", 0.0, 0.0, 0.4103], ["N", 0.1667, 0.3333, 0.4103], ["N", 0.3333, 0.6667, 0.4103], ["N", 0.3333, 0.1667, 0.4103], ["N", 0.5, 0.5, 0.4103], ["N", 0.6667, 0.8333, 0.4103], ["N", 0.5, 0.0, 0.4103], ["N", 0.6667, 0.3333, 0.4103], ["N", 0.8333, 0.6667, 0.4103], ["N", 0.8333, 0.1667, 0.4103], ["Ga", 0.0, 0.5, 0.3694], ["Ga", 0.1667, 0.8333, 0.3694], ["Ga", 0.0, 0.0, 0.3694], ["Ga", 0.1667, 0.3333, 0.3694], ["Ga", 0.3333, 0.6667, 0.3694], ["Ga", 0.3333, 0.1667, 0.3694], ["Ga", 0.5, 0.5, 0.3694], ["Ga", 0.6667, 0.8333, 0.3694], ["Ga", 0.5, 0.0, 0.3694], ["Ga", 0.6667, 0.3333, 0.3694], ["Ga", 0.8333, 0.6667, 0.3694], ["Ga", 0.8333, 0.1667, 0.3694], ["N", 0.1667, 0.6667, 0.356], ["N", 0.3333, 1.0, 0.356], ["N", 0.1667, 0.1667, 0.356], ["N", 0.3333, 0.5, 0.356], ["N", 0.5, 0.8333, 0.356], ["N", 0.5, 0.3333, 0.356], ["N", 0.6667, 0.6667, 0.356], ["N", 0.8333, 1.0, 0.356], ["N", 0.6667, 0.1667, 0.356], ["N", 0.8333, 0.5, 0.356], ["N", 0.0, 0.8333, 0.356], ["N", 1.0, 0.3333, 0.356], ["H", 0.3333, 1.0, 0.3347], ["H", 0.1667, 0.1667, 0.3347], ["H", 0.3333, 0.5, 0.3347], ["H", 0.5, 0.8333, 0.3347], ["H", 0.6667, 0.6667, 0.3347], ["H", 0.6667, 0.1667, 0.3347], ["H", 0.8333, 0.5, 0.3347], ["H", 0.0, 0.8333, 0.3347], ["H", 1.0, 0.3333, 0.3347], ["Ga", 0.9983, 0.5011, 0.9998], ["Ga", 0.1746, 0.8417, 0.9982], ["Ga", 0.0013, 0.0043, 0.9994], ["Ga", 0.1731, 0.3404, 0.9996], ["Ga", 0.3358, 0.668, 0.0007], ["Ga", 0.3341, 0.1692, 0.0017], ["Ga", 0.5014, 0.5022, 0.001], ["Ga", 0.6672, 0.8338, 0.0011], ["Ga", 0.501, 0.0051, 0.0019], ["Ga", 0.6682, 0.3332, 0.0022], ["Ga", 0.8328, 0.6636, 0.9989], ["Ga", 0.8378, 0.1667, 0.9997], ["N", 0.1674, 0.6701, 0.0115], ["N", 0.3332, 0.0023, 0.0154], ["N", 0.167, 0.1709, 0.0131], ["N", 0.3359, 0.5032, 0.015], ["N", 0.5009, 0.8367, 0.0131], ["N", 0.5016, 0.3354, 0.0137], ["N", 0.6698, 0.6673, 0.0133], ["N", 0.8344, 1.0, 0.0138], ["N", 0.6728, 0.1679, 0.0137], ["N", 0.8351, 0.502, 0.0148], ["N", 0.0018, 0.8348, 0.0105], ["N", 0.0035, 0.3363, 0.0123], ["Ga", 0.1667, 0.6674, 0.0536], ["Ga", 0.3328, 0.9998, 0.0551], ["Ga", 0.1666, 0.1675, 0.0542], ["Ga", 0.3334, 0.5, 0.0549], ["Ga", 0.5001, 0.8336, 0.0544], ["Ga", 0.5001, 0.3337, 0.0546], ["Ga", 0.6675, 0.6664, 0.0542], ["Ga", 0.8338, 0.0002, 0.0544], ["Ga", 0.668, 0.1668, 0.0546], ["Ga", 0.834, 0.5008, 0.0548], ["Ga", 0.0004, 0.8334, 0.0532], ["Ga", 0.0007, 0.3339, 0.0538], ["N", 0.0, 0.5, 0.0677], ["N", 0.1667, 0.8333, 0.0677], ["N", 0.0, 0.0, 0.0677], ["N", 0.1667, 0.3333, 0.0677], ["N", 0.3333, 0.6667, 0.0677], ["N", 0.3333, 0.1667, 0.0677], ["N", 0.5, 0.5, 0.0677], ["N", 0.6667, 0.8333, 0.0677], ["N", 0.5, 0.0, 0.0677], ["N", 0.6667, 0.3333, 0.0677], ["N", 0.8333, 0.6667, 0.0677], ["N", 0.8333, 0.1667, 0.0677], ["Ga", 0.0, 0.5, 0.1086], ["Ga", 0.1667, 0.8333, 0.1086], ["Ga", 0.0, 0.0, 0.1086], ["Ga", 0.1667, 0.3333, 0.1086], ["Ga", 0.3333, 0.6667, 0.1086], ["Ga", 0.3333, 0.1667, 0.1086], ["Ga", 0.5, 0.5, 0.1086], ["Ga", 0.6667, 0.8333, 0.1086], ["Ga", 0.5, 0.0, 0.1086], ["Ga", 0.6667, 0.3333, 0.1086], ["Ga", 0.8333, 0.6667, 0.1086], ["Ga", 0.8333, 0.1667, 0.1086], ["N", 0.1667, 0.6667, 0.122], ["N", 0.3333, 1.0, 0.122], ["N", 0.1667, 0.1667, 0.122], ["N", 0.3333, 0.5, 0.122], ["N", 0.5, 0.8333, 0.122], ["N", 0.5, 0.3333, 0.122], ["N", 0.6667, 0.6667, 0.122], ["N", 0.8333, 1.0, 0.122], ["N", 0.6667, 0.1667, 0.122], ["N", 0.8333, 0.5, 0.122], ["N", 0.0, 0.8333, 0.122], ["N", 1.0, 0.3333, 0.122], ["Ga", 0.1667, 0.6667, 0.1629], ["Ga", 0.3333, 1.0, 0.1629], ["Ga", 0.1667, 0.1667, 0.1629], ["Ga", 0.3333, 0.5, 0.1629], ["Ga", 0.5, 0.8333, 0.1629], ["Ga", 0.5, 0.3333, 0.1629], ["Ga", 0.6667, 0.6667, 0.1629], ["Ga", 0.8333, 1.0, 0.1629], ["Ga", 0.6667, 0.1667, 0.1629], ["Ga", 0.8333, 0.5, 0.1629], ["Ga", 0.0, 0.8333, 0.1629], ["Ga", 1.0, 0.3333, 0.1629], ["N", 0.0, 0.5, 0.1763], ["N", 0.1667, 0.8333, 0.1763], ["N", 0.0, 0.0, 0.1763], ["N", 0.1667, 0.3333, 0.1763], ["N", 0.3333, 0.6667, 0.1763], ["N", 0.3333, 0.1667, 0.1763], ["N", 0.5, 0.5, 0.1763], ["N", 0.6667, 0.8333, 0.1763], ["N", 0.5, 0.0, 0.1763], ["N", 0.6667, 0.3333, 0.1763], ["N", 0.8333, 0.6667, 0.1763], ["N", 0.8333, 0.1667, 0.1763], ["Ga", 0.0, 0.5, 0.2172], ["Ga", 0.1667, 0.8333, 0.2172], ["Ga", 0.0, 0.0, 0.2172], ["Ga", 0.1667, 0.3333, 0.2172], ["Ga", 0.3333, 0.6667, 0.2172], ["Ga", 0.3333, 0.1667, 0.2172], ["Ga", 0.5, 0.5, 0.2172], ["Ga", 0.6667, 0.8333, 0.2172], ["Ga", 0.5, 0.0, 0.2172], ["Ga", 0.6667, 0.3333, 0.2172], ["Ga", 0.8333, 0.6667, 0.2172], ["Ga", 0.8333, 0.1667, 0.2172], ["N", 0.1667, 0.6667, 0.2305], ["N", 0.3333, 1.0, 0.2305], ["N", 0.1667, 0.1667, 0.2305], ["N", 0.3333, 0.5, 0.2305], ["N", 0.5, 0.8333, 0.2305], ["N", 0.5, 0.3333, 0.2305], ["N", 0.6667, 0.6667, 0.2305], ["N", 0.8333, 1.0, 0.2305], ["N", 0.6667, 0.1667, 0.2305], ["N", 0.8333, 0.5, 0.2305], ["N", 0.0, 0.8333, 0.2305], ["N", 1.0, 0.3333, 0.2305], ["H", 0.3333, 1.0, 0.2519], ["H", 0.1667, 0.1667, 0.2519], ["H", 0.3333, 0.5, 0.2519], ["H", 0.5, 0.8333, 0.2519], ["H", 0.6667, 0.6667, 0.2519], ["H", 0.6667, 0.1667, 0.2519], ["H", 0.8333, 0.5, 0.2519], ["H", 0.0, 0.8333, 0.2519], ["H", 1.0, 0.3333, 0.2519], ["O", 0.4703, 0.8652, 0.8338], ["O", 0.6032, 0.4727, 0.7297], ["P", 0.844, 0.2635, 0.6388], ["O", 0.7832, 0.5739, 0.7943], ["P", 0.6564, 0.8606, 0.9341], ["P", 0.929, 0.0897, 0.943], ["O", 0.8149, 0.9674, 0.9249], ["O", 0.4863, 0.2099, 0.8734], ["O", 0.5329, 0.642, 0.8266], ["O", 0.2585, 0.7339, 0.6712], ["Si", 0.232, 0.7101, 0.6382], ["Si", 0.4905, 0.1021, 0.8951], ["O", 0.2145, 0.4447, 0.6762], ["P", 0.1741, 0.0304, 0.8521], ["Si", 0.2262, 0.3646, 0.7035], ["O", 0.4678, 0.3883, 0.8379], ["P", 0.8176, 0.8206, 0.6342], ["O", 0.2369, 0.738, 0.8592], ["O", 0.3902, 0.4543, 0.7111], ["P", 0.3472, 0.513, 0.9518], ["O", 0.196, 0.2619, 0.7673], ["O", 0.3584, 0.9057, 0.7128], ["Si", 0.9385, 0.6606, 0.726], ["O", 0.6215, 0.7326, 0.9148], ["O", 0.361, 0.5267, 0.9196], ["O", 0.6142, 0.6595, 0.6985], ["O", 0.2277, 0.929, 0.7586], ["O", 0.172, 0.2038, 0.6953], ["O", 0.8991, 0.142, 0.8742], ["P", 0.5525, 0.5465, 0.8443], ["P", 0.4748, 0.162, 0.6338], ["O", 0.4449, 0.0443, 0.79], ["O", 0.9731, 0.7781, 0.75], ["O", 0.0298, 0.1924, 0.9215], ["O", 0.9535, 0.6486, 0.8352], ["O", 0.4883, 0.0483, 0.9654], ["O", 0.3375, 0.1511, 0.6242], ["O", 0.3778, 0.0563, 0.9209], ["P", 0.9983, 0.2578, 0.8918], ["O", 0.7131, 0.5824, 0.8455], ["O", 0.3087, 0.1155, 0.8326], ["O", 0.2024, 0.3503, 0.6235], ["P", 0.0904, 0.9298, 0.7562], ["O", 0.3618, 0.1699, 0.7163], ["Si", 0.1281, 0.7287, 0.8338], ["O", 0.6761, 0.8165, 0.9635], ["O", 0.4835, 0.1618, 0.666], ["O", 0.3493, 0.646, 0.9626], ["O", 0.8094, 0.8246, 0.6664], ["O", 0.8208, 0.6892, 0.6246], ["O", 0.2892, 0.653, 0.7229], ["O", 0.4292, 0.7266, 0.8803], ["O", 0.6492, 0.1956, 0.9082], ["O", 0.7222, 0.1586, 0.7927], ["O", 0.8583, 0.1514, 0.9612], ["Si", 0.1404, 0.4086, 0.6464], ["Si", 0.6829, 0.386, 0.738], ["P", 0.3995, 0.8231, 0.8608], ["O", 0.8685, 0.3829, 0.6192], ["O", 0.0831, 0.6909, 0.7124], ["O", 0.3648, 0.7933, 0.7668], ["Si", 0.8756, 0.1831, 0.7944], ["O", 0.0633, 0.0522, 0.835], ["P", 0.8266, 0.6457, 0.8211], ["O", 0.5949, 0.0364, 0.693], ["O", 0.1674, 0.9765, 0.6848], ["O", 0.1109, 0.5725, 0.8201], ["O", 0.3693, 0.7319, 0.6219], ["O", 0.9495, 0.9537, 0.6245], ["O", 0.0048, 0.034, 0.9609], ["P", 0.1131, 0.3263, 0.7599], ["O", 0.6912, 0.3516, 0.9641], ["O", 0.749, 0.2533, 0.6628], ["Si", 0.5939, 0.1874, 0.7908], ["O", 0.5212, 0.5469, 0.8766], ["O", 0.4735, 0.5032, 0.9627], ["O", 0.3293, 0.1505, 0.9633], ["O", 0.8141, 0.8902, 0.7166], ["P", 0.7751, 0.7729, 0.6981], ["O", 0.1046, 0.0268, 0.7325], ["Si", 0.9548, 0.964, 0.8109], ["O", 0.0481, 0.97, 0.7831], ["Si", 0.2416, 0.7464, 0.7039], ["O", 0.4438, 0.9548, 0.8801], ["O", 0.5665, 0.0676, 0.7439], ["O", 0.8683, 0.0383, 0.8027], ["O", 0.2364, 0.4291, 0.8244], ["O", 0.8003, 0.4598, 0.9197], ["O", 0.488, 0.0369, 0.6235], ["P", 0.7847, 0.3345, 0.8985], ["O", 0.5546, 0.4293, 0.6766], ["O", 0.8487, 0.506, 0.738], ["O", 0.1325, 0.3775, 0.8839], ["O", 0.2104, 0.3832, 0.9611], ["O", 0.7881, 0.1288, 0.6221], ["O", 0.2033, 0.8131, 0.805], ["Si", 0.3189, 0.8962, 0.7825], ["O", 0.5629, 0.9163, 0.93], ["P", 0.5166, 0.9689, 0.721], ["Si", 0.6194, 0.1918, 0.6848], ["O", 0.9746, 0.3141, 0.8146], ["O", 0.9571, 0.49, 0.9614], ["O", 0.685, 0.8169, 0.6233], ["O", 0.7862, 0.3777, 0.8699], ["O", 0.1256, 0.5384, 0.6338], ["O", 0.8503, 0.6856, 0.7012], ["O", 0.6686, 0.2938, 0.7104], ["O", 0.1294, 0.8764, 0.8483], ["O", 0.8205, 0.6162, 0.9605], ["P", 0.4083, 0.7133, 0.746], ["O", 0.6259, 0.3027, 0.7663], ["O", 0.5978, 0.2996, 0.6228], ["O", 0.858, 0.8025, 0.8192], ["O", 0.9783, 0.2887, 0.6535], ["O", 0.5316, 0.8369, 0.7271], ["O", 0.1412, 0.4605, 0.7774], ["P", 0.2185, 0.093, 0.705], ["O", 0.2273, 0.8891, 0.9602], ["O", 0.4483, 0.6175, 0.7572], ["O", 0.9079, 0.3185, 0.9096], ["O", 0.5812, 0.2515, 0.8203], ["O", 0.1586, 0.7897, 0.6244], ["O", 0.9495, 0.2289, 0.763], ["P", 0.8192, 0.4808, 0.9519], ["Si", 0.4639, 0.2406, 0.8414], ["P", 0.3545, 0.0335, 0.9525], ["O", 0.1293, 0.3737, 0.7282], ["P", 0.1265, 0.4482, 0.8124], ["O", 0.192, 0.0825, 0.8807], ["Si", 0.4785, 0.6341, 0.8971], ["P", 0.5388, 0.4907, 0.7024]]}, "structure_after_r2scan": {"lattice_angstrom": [[9.567, 5.524, 0.0], [-9.567, 5.524, 0.0], [0.0, 0.0, 47.837]], "sites_fractional": [["Ga", 0.9927, 0.4893, 0.5885], ["Ga", 0.1639, 0.8258, 0.5878], ["Ga", 0.9951, 0.9944, 0.5869], ["Ga", 0.1681, 0.3326, 0.5873], ["Ga", 0.336, 0.6723, 0.5867], ["Ga", 0.3278, 0.1607, 0.5861], ["Ga", 0.4986, 0.4976, 0.5801], ["Ga", 0.6646, 0.8326, 0.5859], ["Ga", 0.497, 0.0, 0.5868], ["Ga", 0.666, 0.3317, 0.5868], ["Ga", 0.8333, 0.6666, 0.5864], ["Ga", 0.8276, 0.1602, 0.5844], ["N", 0.1601, 0.6562, 0.5735], ["N", 0.3279, 0.994, 0.5729], ["N", 0.1624, 0.1628, 0.5743], ["N", 0.3335, 0.5026, 0.5732], ["N", 0.5034, 0.838, 0.5726], ["N", 0.4953, 0.3295, 0.5722], ["N", 0.6654, 0.665, 0.5724], ["N", 0.8318, 0.9965, 0.5723], ["N", 0.6639, 0.1665, 0.5723], ["N", 0.8309, 0.5001, 0.5738], ["N", 0.0008, 0.8314, 0.5733], ["N", 0.9997, 0.3285, 0.5736], ["Ga", 0.165, 0.6651, 0.5329], ["Ga", 0.3323, 0.9983, 0.5325], ["Ga", 0.1657, 0.1658, 0.5328], ["Ga", 0.3319, 0.5008, 0.5318], ["Ga", 0.5008, 0.8348, 0.5322], ["Ga", 0.4996, 0.3315, 0.5315], ["Ga", 0.6681, 0.6679, 0.5314], ["Ga", 0.8336, 0.9997, 0.5319], ["Ga", 0.6657, 0.1663, 0.5321], ["Ga", 0.8335, 0.5003, 0.5327], ["Ga", 0.0012, 0.8335, 0.5326], ["Ga", 0.0002, 0.3335, 0.5326], ["N", 0.0, 0.5, 0.5189], ["N", 0.1667, 0.8333, 0.5189], ["N", 0.0, 0.0, 0.5189], ["N", 0.1667, 0.3333, 0.5189], ["N", 0.3333, 0.6667, 0.5189], ["N", 0.3333, 0.1667, 0.5189], ["N", 0.5, 0.5, 0.5189], ["N", 0.6667, 0.8333, 0.5189], ["N", 0.5, 0.0, 0.5189], ["N", 0.6667, 0.3333, 0.5189], ["N", 0.8333, 0.6667, 0.5189], ["N", 0.8333, 0.1667, 0.5189], ["Ga", 0.0, 0.5, 0.4779], ["Ga", 0.1667, 0.8333, 0.4779], ["Ga", 0.0, 0.0, 0.4779], ["Ga", 0.1667, 0.3333, 0.4779], ["Ga", 0.3333, 0.6667, 0.4779], ["Ga", 0.3333, 0.1667, 0.4779], ["Ga", 0.5, 0.5, 0.4779], ["Ga", 0.6667, 0.8333, 0.4779], ["Ga", 0.5, 0.0, 0.4779], ["Ga", 0.6667, 0.3333, 0.4779], ["Ga", 0.8333, 0.6667, 0.4779], ["Ga", 0.8333, 0.1667, 0.4779], ["N", 0.1667, 0.6667, 0.4646], ["N", 0.3333, 1.0, 0.4646], ["N", 0.1667, 0.1667, 0.4646], ["N", 0.3333, 0.5, 0.4646], ["N", 0.5, 0.8333, 0.4646], ["N", 0.5, 0.3333, 0.4646], ["N", 0.6667, 0.6667, 0.4646], ["N", 0.8333, 1.0, 0.4646], ["N", 0.6667, 0.1667, 0.4646], ["N", 0.8333, 0.5, 0.4646], ["N", 0.0, 0.8333, 0.4646], ["N", 1.0, 0.3333, 0.4646], ["Ga", 0.1667, 0.6667, 0.4236], ["Ga", 0.3333, 1.0, 0.4236], ["Ga", 0.1667, 0.1667, 0.4236], ["Ga", 0.3333, 0.5, 0.4236], ["Ga", 0.5, 0.8333, 0.4236], ["Ga", 0.5, 0.3333, 0.4236], ["Ga", 0.6667, 0.6667, 0.4236], ["Ga", 0.8333, 1.0, 0.4236], ["Ga", 0.6667, 0.1667, 0.4236], ["Ga", 0.8333, 0.5, 0.4236], ["Ga", 0.0, 0.8333, 0.4236], ["Ga", 1.0, 0.3333, 0.4236], ["N", 0.0, 0.5, 0.4103], ["N", 0.1667, 0.8333, 0.4103], ["N", 0.0, 0.0, 0.4103], ["N", 0.1667, 0.3333, 0.4103], ["N", 0.3333, 0.6667, 0.4103], ["N", 0.3333, 0.1667, 0.4103], ["N", 0.5, 0.5, 0.4103], ["N", 0.6667, 0.8333, 0.4103], ["N", 0.5, 0.0, 0.4103], ["N", 0.6667, 0.3333, 0.4103], ["N", 0.8333, 0.6667, 0.4103], ["N", 0.8333, 0.1667, 0.4103], ["Ga", 0.0, 0.5, 0.3694], ["Ga", 0.1667, 0.8333, 0.3694], ["Ga", 0.0, 0.0, 0.3694], ["Ga", 0.1667, 0.3333, 0.3694], ["Ga", 0.3333, 0.6667, 0.3694], ["Ga", 0.3333, 0.1667, 0.3694], ["Ga", 0.5, 0.5, 0.3694], ["Ga", 0.6667, 0.8333, 0.3694], ["Ga", 0.5, 0.0, 0.3694], ["Ga", 0.6667, 0.3333, 0.3694], ["Ga", 0.8333, 0.6667, 0.3694], ["Ga", 0.8333, 0.1667, 0.3694], ["N", 0.1667, 0.6667, 0.356], ["N", 0.3333, 1.0, 0.356], ["N", 0.1667, 0.1667, 0.356], ["N", 0.3333, 0.5, 0.356], ["N", 0.5, 0.8333, 0.356], ["N", 0.5, 0.3333, 0.356], ["N", 0.6667, 0.6667, 0.356], ["N", 0.8333, 1.0, 0.356], ["N", 0.6667, 0.1667, 0.356], ["N", 0.8333, 0.5, 0.356], ["N", 0.0, 0.8333, 0.356], ["N", 1.0, 0.3333, 0.356], ["H", 0.3333, 1.0, 0.3347], ["H", 0.1667, 0.1667, 0.3347], ["H", 0.3333, 0.5, 0.3347], ["H", 0.5, 0.8333, 0.3347], ["H", 0.6667, 0.6667, 0.3347], ["H", 0.6667, 0.1667, 0.3347], ["H", 0.8333, 0.5, 0.3347], ["H", 0.0, 0.8333, 0.3347], ["H", 1.0, 0.3333, 0.3347], ["Ga", 0.9981, 0.5008, 0.9998], ["Ga", 0.175, 0.8417, 0.998], ["Ga", 0.0006, 0.0037, 0.9993], ["Ga", 0.1727, 0.34, 0.9996], ["Ga", 0.3358, 0.6675, 0.0005], ["Ga", 0.3335, 0.1688, 0.0015], ["Ga", 0.501, 0.5016, 0.0009], ["Ga", 0.6676, 0.8331, 0.0011], ["Ga", 0.5012, 0.0056, 0.0016], ["Ga", 0.6683, 0.3332, 0.002], ["Ga", 0.8328, 0.6638, 0.9988], ["Ga", 0.8376, 0.1661, 0.9996], ["N", 0.1677, 0.6701, 0.0115], ["N", 0.3333, 0.0024, 0.0155], ["N", 0.1666, 0.1705, 0.0131], ["N", 0.3359, 0.5028, 0.0152], ["N", 0.5011, 0.8369, 0.0129], ["N", 0.5014, 0.3348, 0.0136], ["N", 0.6695, 0.6663, 0.0135], ["N", 0.8343, 0.9997, 0.014], ["N", 0.6732, 0.1682, 0.0136], ["N", 0.8351, 0.5021, 0.015], ["N", 0.0022, 0.8349, 0.0107], ["N", 0.0033, 0.3361, 0.0124], ["Ga", 0.1666, 0.6675, 0.0534], ["Ga", 0.3328, 0.9999, 0.055], ["Ga", 0.1665, 0.1675, 0.054], ["Ga", 0.3334, 0.5, 0.0549], ["Ga", 0.5001, 0.8338, 0.0541], ["Ga", 0.5, 0.3336, 0.0544], ["Ga", 0.6674, 0.6662, 0.0541], ["Ga", 0.8337, 0.0002, 0.0543], ["Ga", 0.6681, 0.1669, 0.0543], ["Ga", 0.8339, 0.5008, 0.0547], ["Ga", 0.0004, 0.8334, 0.053], ["Ga", 0.0006, 0.3338, 0.0536], ["N", 0.0, 0.5, 0.0677], ["N", 0.1667, 0.8333, 0.0677], ["N", 0.0, 0.0, 0.0677], ["N", 0.1667, 0.3333, 0.0677], ["N", 0.3333, 0.6667, 0.0677], ["N", 0.3333, 0.1667, 0.0677], ["N", 0.5, 0.5, 0.0677], ["N", 0.6667, 0.8333, 0.0677], ["N", 0.5, 0.0, 0.0677], ["N", 0.6667, 0.3333, 0.0677], ["N", 0.8333, 0.6667, 0.0677], ["N", 0.8333, 0.1667, 0.0677], ["Ga", 0.0, 0.5, 0.1086], ["Ga", 0.1667, 0.8333, 0.1086], ["Ga", 0.0, 0.0, 0.1086], ["Ga", 0.1667, 0.3333, 0.1086], ["Ga", 0.3333, 0.6667, 0.1086], ["Ga", 0.3333, 0.1667, 0.1086], ["Ga", 0.5, 0.5, 0.1086], ["Ga", 0.6667, 0.8333, 0.1086], ["Ga", 0.5, 0.0, 0.1086], ["Ga", 0.6667, 0.3333, 0.1086], ["Ga", 0.8333, 0.6667, 0.1086], ["Ga", 0.8333, 0.1667, 0.1086], ["N", 0.1667, 0.6667, 0.122], ["N", 0.3333, 1.0, 0.122], ["N", 0.1667, 0.1667, 0.122], ["N", 0.3333, 0.5, 0.122], ["N", 0.5, 0.8333, 0.122], ["N", 0.5, 0.3333, 0.122], ["N", 0.6667, 0.6667, 0.122], ["N", 0.8333, 1.0, 0.122], ["N", 0.6667, 0.1667, 0.122], ["N", 0.8333, 0.5, 0.122], ["N", 0.0, 0.8333, 0.122], ["N", 1.0, 0.3333, 0.122], ["Ga", 0.1667, 0.6667, 0.1629], ["Ga", 0.3333, 1.0, 0.1629], ["Ga", 0.1667, 0.1667, 0.1629], ["Ga", 0.3333, 0.5, 0.1629], ["Ga", 0.5, 0.8333, 0.1629], ["Ga", 0.5, 0.3333, 0.1629], ["Ga", 0.6667, 0.6667, 0.1629], ["Ga", 0.8333, 1.0, 0.1629], ["Ga", 0.6667, 0.1667, 0.1629], ["Ga", 0.8333, 0.5, 0.1629], ["Ga", 0.0, 0.8333, 0.1629], ["Ga", 1.0, 0.3333, 0.1629], ["N", 0.0, 0.5, 0.1763], ["N", 0.1667, 0.8333, 0.1763], ["N", 0.0, 0.0, 0.1763], ["N", 0.1667, 0.3333, 0.1763], ["N", 0.3333, 0.6667, 0.1763], ["N", 0.3333, 0.1667, 0.1763], ["N", 0.5, 0.5, 0.1763], ["N", 0.6667, 0.8333, 0.1763], ["N", 0.5, 0.0, 0.1763], ["N", 0.6667, 0.3333, 0.1763], ["N", 0.8333, 0.6667, 0.1763], ["N", 0.8333, 0.1667, 0.1763], ["Ga", 0.0, 0.5, 0.2172], ["Ga", 0.1667, 0.8333, 0.2172], ["Ga", 0.0, 0.0, 0.2172], ["Ga", 0.1667, 0.3333, 0.2172], ["Ga", 0.3333, 0.6667, 0.2172], ["Ga", 0.3333, 0.1667, 0.2172], ["Ga", 0.5, 0.5, 0.2172], ["Ga", 0.6667, 0.8333, 0.2172], ["Ga", 0.5, 0.0, 0.2172], ["Ga", 0.6667, 0.3333, 0.2172], ["Ga", 0.8333, 0.6667, 0.2172], ["Ga", 0.8333, 0.1667, 0.2172], ["N", 0.1667, 0.6667, 0.2305], ["N", 0.3333, 1.0, 0.2305], ["N", 0.1667, 0.1667, 0.2305], ["N", 0.3333, 0.5, 0.2305], ["N", 0.5, 0.8333, 0.2305], ["N", 0.5, 0.3333, 0.2305], ["N", 0.6667, 0.6667, 0.2305], ["N", 0.8333, 1.0, 0.2305], ["N", 0.6667, 0.1667, 0.2305], ["N", 0.8333, 0.5, 0.2305], ["N", 0.0, 0.8333, 0.2305], ["N", 1.0, 0.3333, 0.2305], ["H", 0.3333, 1.0, 0.2519], ["H", 0.1667, 0.1667, 0.2519], ["H", 0.3333, 0.5, 0.2519], ["H", 0.5, 0.8333, 0.2519], ["H", 0.6667, 0.6667, 0.2519], ["H", 0.6667, 0.1667, 0.2519], ["H", 0.8333, 0.5, 0.2519], ["H", 0.0, 0.8333, 0.2519], ["H", 1.0, 0.3333, 0.2519], ["O", 0.463, 0.859, 0.8344], ["O", 0.6078, 0.4797, 0.7304], ["P", 0.8457, 0.2671, 0.6397], ["O", 0.7923, 0.5914, 0.7953], ["P", 0.6552, 0.8554, 0.9353], ["P", 0.9273, 0.0869, 0.9429], ["O", 0.8107, 0.9648, 0.9252], ["O", 0.4896, 0.2182, 0.8741], ["O", 0.5389, 0.6479, 0.8266], ["O", 0.2617, 0.7397, 0.6722], ["Si", 0.2342, 0.7128, 0.6394], ["Si", 0.4928, 0.1077, 0.8951], ["O", 0.2143, 0.4458, 0.6779], ["P", 0.1782, 0.038, 0.8534], ["Si", 0.2314, 0.3703, 0.7057], ["O", 0.4671, 0.3915, 0.838], ["P", 0.8201, 0.8213, 0.6347], ["O", 0.2355, 0.7469, 0.8621], ["O", 0.3969, 0.463, 0.7116], ["P", 0.3451, 0.5093, 0.9517], ["O", 0.2131, 0.2757, 0.7701], ["O", 0.3613, 0.9123, 0.7139], ["Si", 0.9447, 0.6688, 0.7277], ["O", 0.6178, 0.7298, 0.9154], ["O", 0.3594, 0.5235, 0.9198], ["O", 0.621, 0.6696, 0.7001], ["O", 0.234, 0.9372, 0.7612], ["O", 0.1763, 0.2094, 0.6977], ["O", 0.8968, 0.1416, 0.8749], ["P", 0.5535, 0.5498, 0.8442], ["P", 0.4777, 0.1674, 0.6345], ["O", 0.455, 0.0489, 0.7917], ["O", 0.9805, 0.7874, 0.7514], ["O", 0.0291, 0.1888, 0.9217], ["O", 0.9541, 0.6537, 0.8375], ["O", 0.4895, 0.0567, 0.9658], ["O", 0.3395, 0.1546, 0.6248], ["O", 0.3779, 0.0566, 0.9209], ["P", 0.9977, 0.2576, 0.8922], ["O", 0.7128, 0.5831, 0.8464], ["O", 0.3125, 0.1178, 0.8337], ["O", 0.2001, 0.3511, 0.6246], ["P", 0.0968, 0.9379, 0.7589], ["O", 0.3666, 0.1735, 0.7175], ["Si", 0.129, 0.7355, 0.8357], ["O", 0.6821, 0.8095, 0.964], ["O", 0.4859, 0.1693, 0.6665], ["O", 0.3473, 0.6418, 0.9627], ["O", 0.8131, 0.8228, 0.6666], ["O", 0.823, 0.6901, 0.6247], ["O", 0.2961, 0.6611, 0.7239], ["O", 0.4266, 0.7298, 0.8821], ["O", 0.6493, 0.1993, 0.9094], ["O", 0.7328, 0.1722, 0.7936], ["O", 0.8582, 0.1493, 0.9615], ["Si", 0.1417, 0.4108, 0.6482], ["Si", 0.6877, 0.3937, 0.7391], ["P", 0.398, 0.8255, 0.8619], ["O", 0.8715, 0.3863, 0.6198], ["O", 0.0872, 0.695, 0.7137], ["O", 0.3668, 0.7984, 0.7682], ["Si", 0.8846, 0.193, 0.7965], ["O", 0.0694, 0.0643, 0.8369], ["P", 0.8302, 0.655, 0.823], ["O", 0.5971, 0.0438, 0.694], ["O", 0.1625, 0.977, 0.6884], ["O", 0.1127, 0.58, 0.8225], ["O", 0.3707, 0.7353, 0.6224], ["O", 0.9517, 0.9546, 0.6248], ["O", 0.0008, 0.0289, 0.9611], ["P", 0.1275, 0.3374, 0.763], ["O", 0.692, 0.3546, 0.9641], ["O", 0.7476, 0.2563, 0.6629], ["Si", 0.601, 0.1954, 0.7919], ["O", 0.5185, 0.5477, 0.8765], ["O", 0.4708, 0.499, 0.9629], ["O", 0.324, 0.1493, 0.9632], ["O", 0.8233, 0.9042, 0.716], ["P", 0.782, 0.7813, 0.6992], ["O", 0.113, 0.0401, 0.736], ["Si", 0.9576, 0.9714, 0.8135], ["O", 0.0506, 0.9727, 0.7859], ["Si", 0.246, 0.7526, 0.7051], ["O", 0.4534, 0.962, 0.8804], ["O", 0.5692, 0.078, 0.7448], ["O", 0.8711, 0.0453, 0.8049], ["O", 0.2431, 0.4434, 0.8287], ["O", 0.8034, 0.4628, 0.9196], ["O", 0.491, 0.0422, 0.6242], ["P", 0.7864, 0.3344, 0.8989], ["O", 0.563, 0.4424, 0.6769], ["O", 0.8534, 0.5138, 0.7395], ["O", 0.1317, 0.3787, 0.8851], ["O", 0.2084, 0.3799, 0.9613], ["O", 0.7925, 0.133, 0.6228], ["O", 0.2087, 0.8208, 0.8073], ["Si", 0.3252, 0.9023, 0.7848], ["O", 0.5592, 0.9095, 0.9341], ["P", 0.5191, 0.9774, 0.7223], ["Si", 0.6211, 0.1987, 0.686], ["O", 0.9826, 0.3222, 0.8171], ["O", 0.9575, 0.4907, 0.9617], ["O", 0.6874, 0.818, 0.6237], ["O", 0.7888, 0.3756, 0.8701], ["O", 0.1291, 0.5413, 0.6351], ["O", 0.8557, 0.6937, 0.7031], ["O", 0.6748, 0.3038, 0.711], ["O", 0.1274, 0.883, 0.8494], ["O", 0.8232, 0.6186, 0.9605], ["P", 0.4142, 0.7221, 0.7473], ["O", 0.6298, 0.3108, 0.7675], ["O", 0.5996, 0.3046, 0.6231], ["O", 0.8613, 0.8118, 0.8231], ["O", 0.9785, 0.2931, 0.655], ["O", 0.5373, 0.8476, 0.7288], ["O", 0.1527, 0.4705, 0.7804], ["P", 0.2205, 0.0972, 0.7077], ["O", 0.23, 0.8896, 0.9603], ["O", 0.456, 0.6272, 0.7583], ["O", 0.9069, 0.3165, 0.9107], ["O", 0.5865, 0.2581, 0.8214], ["O", 0.1606, 0.7914, 0.625], ["O", 0.9643, 0.2377, 0.7658], ["P", 0.8208, 0.4829, 0.9518], ["Si", 0.4668, 0.246, 0.8419], ["P", 0.3542, 0.0356, 0.9523], ["O", 0.1417, 0.3844, 0.7312], ["P", 0.1337, 0.4583, 0.8153], ["O", 0.1996, 0.0893, 0.8821], ["Si", 0.4755, 0.6332, 0.8971], ["P", 0.5457, 0.5004, 0.7031]]}, "definitions": "The barrier for holes is the channel's valence edge less the insulator's, and that for electrons is the insulator's conduction edge less the channel's. By our own rule, the glass's valence edge passes over one filled level for every 20 anions, which in oxides usually puts it 0.2 to 0.7 eV under the highest, and with nitrogen can put it further. Its conduction edge passes over up to as many empty levels that are spread over fewer than ten atoms.", "notes_on_the_results": {"why_null": "Most of this design's stacks have no gap, so charge can cross their interfaces and pin the line-up. The mean barriers are left null, as are those of each stack with no gap."}, "run_times": ["r²SCAN and HSE06 on the channel's crystal (4 atoms): 11 s on 16 vCPUs (Intel Xeon).", "melt, quench and vibrations of the glass with PET-MAD, 6 runs (109 atoms): 1,825 to 2,871 s each on 4 vCPUs (AMD EPYC).", "r²SCAN relaxation of the glass in the DFT code, 5 runs (109 atoms): 256 to 738 s each on 16 vCPUs (Intel Xeon).", "levels of the glass in the DFT code, once with HSE06 and twice with dielectric-dependent PBE0, 5 runs (109 atoms): 315 to 502 s each on 16 vCPUs (Intel Xeon).", "r²SCAN relaxation of the glass in the DFT code, with no result: 1,311 s on 16 vCPUs (Intel Xeon).", "melt and quench of the insulator on the channel with PET-MAD, 10 runs (299 atoms): 654 to 2,004 s each on 16 vCPUs (AMD EPYC, Intel Xeon).", "r²SCAN relaxation of the stack in the DFT code, 10 runs (389 atoms): 592 to 1,245 s each on 16 vCPUs (Intel Xeon)."]}